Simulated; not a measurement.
{"formula": "CrRuZn", "space_group": "I4mm", "property": "relaxed structure and formation energy", "method": {"name": "r²SCAN", "program": "dft", "known_error": "On magnetic metals in our tests, it missed measured formation enthalpies by 0.08 eV per atom and volumes by 2% on average. Its competing phases and elements may have used any of our builds. Put on one zero, their energies agreed within 0.13 meV per atom in nine of ten, but about one magnetic run in fifty ended in another state."}, "notes": ["A learned potential took the relaxation's first steps, and DFT finished it. No distortion of lower symmetry was looked for, except any that an order of spins or orbitals brings, so the crystal may be unstable against one.", "The hull is built from a list of measured and predicted phases of these elements, in the same method. Most of those were relaxed by a learned potential and then loosely by DFT, which in a few left the potential's cell as it was.", "In our tests the cohesive energies of 22 transition metals missed by 0.4 eV per atom on average, and a compound carries its elements' errors in proportion.", "The states at the Fermi level are averaged over about 0.1 eV.", "Our list of phases has no other structure of this formula, so none was compared.", "r²SCAN puts the magnetic metals Cr, Fe and Co too low in energy beside many of their compounds, so one that has been made can seem unstable, most of all where that element is among its competing phases. In our tests, the formation energies of CoSb, Co₂P, Zr₂Co, HfCo₂, FeGe, FeSi and Cr₃Si lay about 0.1 to 0.2 eV per atom above measured ones, but those of Pt's alloys with Cr or Fe (CrPt₃, FePt, FePt₃ and Fe₃Pt) lay about as far below.", "r²SCAN can give a metal moments that are too large, or that the real one lacks, and can choose the wrong order.", "r²SCAN's large moments on Cr made several metals' volumes over 5% too large in our tests."], "structure": {"cell": {"a": 3.046, "c": 8.665}, "sites": [["Cr", "2a", 0, 0, 0], ["Ru", "2a", 0, 0, 0.3431], ["Zn", "2a", 0, 0, 0.6724]], "relaxed_in": "r²SCAN", "before_relaxation": {"source": "a calculated one from the Alexandria database", "space_group": "I4mm", "cell": {"a": 2.958, "c": 9.094}, "sites": [["Cr", "2a", 0, 0, 0], ["Ru", "2a", 0, 0, 0.3569], ["Zn", "2a", 0, 0, 0.673]]}}, "values": {"formation_energy_eV_per_atom": -0.01, "energy_above_hull_meV_per_atom": 68, "cohesive_energy_eV_per_atom": 3.76, "band_gap_eV": 0.0, "states_at_fermi_level_per_eV_per_atom": 0.33, "unenhanced_sommerfeld_coefficient_mJ_per_K2_per_mol_of_atoms": 0.79, "density_g_per_cm3": 9.02, "volume_Å3_per_atom": 13.4, "magnetic_order": "antiferromagnetic", "kind_of_order_is_decided_in_this_method": true, "net_moment_μB_per_formula_unit": 0.0, "dimensions_of_bonding": 3, "is_polar": true, "nearest_neighbours_Å": {"Cr–Ru": 2.55, "Ru–Zn": 2.61}, "neighbours": {"Cr": "5 Ru (4 at 2.55 and 1 at 2.97 Å), 5 Zn (4 at 2.62 and 1 at 2.84 Å) and 4 Cr at 3.05 Å", "Ru": "5 Cr (4 at 2.55 and 1 at 2.97 Å), 5 Zn (4 at 2.61 and 1 at 2.85 Å) and 4 Ru at 3.05 Å", "Zn": "5 Ru (4 at 2.61 and 1 at 2.85 Å), 5 Cr (4 at 2.62 and 1 at 2.84 Å) and 4 Zn at 3.05 Å"}, "lowest_mixture_of_other_formulas": [{"formula": "RuZn3", "space_group": "I4/mmm", "share_of_atoms": 0.444, "formation_energy_eV_per_atom": -0.175, "structure_is_from": "the Materials Project"}, {"formula": "Cr", "share_of_atoms": 0.333}, {"formula": "Ru", "share_of_atoms": 0.222}], "energy_above_that_mixture_meV_per_atom": 68}, "notes_on_the_results": {"notes": ["The formation energy is relative to antiferromagnetic bcc Cr, hcp Ru and hcp Zn."]}, "run_times": {"relaxation_and_ground_state": ["The learned potential PET-OMat, first guess at the structure, which DFT may not use (3 atoms): 7 s on 4 vCPUs (AMD EPYC).", "r²SCAN single point, 2 runs (3 atoms, spin-polarised): 9 s (243 k-points) and 13 s (1,125 k-points, light settings) on 4 vCPUs (AMD EPYC).", "r²SCAN relaxation, 3 runs: from 10 s (3 atoms, 864 k-points, 7 steps) to 20 s (3 atoms, 972 k-points, spin-polarised, 6 steps) on 4 vCPUs (AMD EPYC), summing to 47 s.", "r²SCAN relaxation, 2 runs (spin-polarised): 20 s (3 atoms, 5,400 k-points, 5 steps) and 20 s (6 atoms, 480 k-points, 9 steps) on 16 vCPUs (AMD EPYC).", "r²SCAN single point, 10 runs: from 5 s (3 atoms, 1,125 k-points, light settings) to 19 s (6 atoms, 1,024 k-points, spin-polarised) on 4 vCPUs (AMD EPYC), summing to 2.0 min.", "r²SCAN single point, 2 runs (12 atoms, spin-polarised, light settings): 12 s (432 k-points) and 13 s (500 k-points) on 16 vCPUs (AMD EPYC).", "r²SCAN single point with band energies (6 atoms, 1,024 k-points, bands at 247 k-points, spin-polarised): 14 s on 16 vCPUs (AMD EPYC).", "Together these used 34 vCPU-minutes."]}}